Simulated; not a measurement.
{"formula": "Ti4GeSi7", "space_group": "I2_12_12_1", "property": "lattice thermal conductivity", "of": {"temperature_K": 300}, "method": {"name": "the phonons' Boltzmann equation with three-phonon, four-phonon and isotope scattering but none by electrons, and wave-like tunnelling between branches, on forces from r²SCAN", "program": "The DFT code, phono3py 4.13 and FourPhonon 1.3, with our own scripts for the force constants", "known_error": "In our test on six metals, against the lattice's part in published calculations that have the electrons' scattering, three came within 15% and three were about 2 to 4 times too high, and four carbides and nitrides that we checked for their high values were 4 to 9 times too high."}, "notes": ["The conductivity is the ordered model's. Scattering by disorder is left out, so the disordered alloy's may be several times lower, above all where it mixes unlike masses.", "The conductivity is a mean over directions, for the perfect lattice as it is at 0 K, whether or not that survives to this temperature.", "The force constants were fitted to the forces in 70 randomly displaced supercells, without the long-range forces of Born charges, which need a gap.", "In r²SCAN the crystal has no gap, or one of under 0.1 eV. Heat that electrons carry, which is most of a good metal's, is left out, and so is their scattering of phonons. In our test, InAs, InSb and black phosphorus, whose calculated gaps are under 0.1 eV, came within 13% of their measured conductivities. Cu, TiC and θ-TaN came within 15% of the lattice's part in published calculations that have that scattering, but W was 4 times as high. Al was about 2 to 3.5 times as high as published even without it. TiN, HfN, TaC and NbC, which were checked for their high values, were 4 to 9 times as high as published lattice parts.", "The strongest bonds set the cubic forces' share, which says little of a loosely held atom.", "The carriers' medians are weighted by the heat that each mode carries, and that of the free path needn't be the product of the other two. These medians follow whichever modes still carry the heat, so more scattering can raise them.", "Branches are counted from the lowest at each wavevector.", "The phonons' mesh has 250 wavevectors, and a listed mode's share of the heat is that of all its equivalent wavevectors together. The modes nearest Γ also stand for the longer waves that the mesh misses, so their shares, and those of the lowest frequencies, depend on the mesh.", "Tunnelling between branches is in the conductivity, and is left out of the shares of the heat and of the medians. Tunnelling isn't calculated again for any figure in grains, with one isotope or without four-phonon scattering.", "The grains' walls are taken to scatter every phonon.", "The heat capacity and the diffusivity too are the vibrations' alone.", "The supercells' electrons are smeared by 0.2 eV, which weakens any anomaly that comes from the Fermi surface.", "Wavevectors q are in the reciprocal axes of the conventional cell."], "caution": "Some of these results are doubtful; see the notes after them.", "values": {"conductivity_W_per_m_K": 12, "conductivity_by_axis_W_per_m_K": {"a": 11, "b": 14, "c": 10}, "isotopically_pure_conductivity_W_per_m_K": 12, "conductivity_in_100_nm_grains_W_per_m_K": 6.0, "lattice_thermal_diffusivity_mm2_per_s": 4.6, "isochoric_heat_capacity_MJ_per_m3_K": 2.53, "heat_carriers": {"median_free_path_nm": 100, "median_speed_km_per_s": 4.4, "median_lifetime_ps": 16, "percent_of_heat_capacity_that_carries_half_the_heat": 0.37}, "frequency_below_which_heat_is_carried_cm-1": {"50%": 83, "90%": 219}, "percent_of_heat_by_frequency_cm-1": {"0 to 50": 26, "50 to 100": 41, "100 to 150": 17, "150 to 200": 4, "200 to 250": 5, "250 to 300": 4, "over 300": 3}, "percent_of_heat_by_branch": {"1": 38, "2": 20, "3": 25, "4": 1, "5": 0, "6": 1, "7 to 72": 16}, "modes_that_carry_the_most_heat": [{"branch": 1, "at": "q = (1/5, 0, 0)", "equivalent_wavevectors": 2, "frequency_cm-1": 34, "speed_km_per_s": 4.1, "lifetime_ps": 220, "percent_of_heat": 6.7}, {"branch": 1, "at": "q = (0, 1/5, 0)", "equivalent_wavevectors": 2, "frequency_cm-1": 32, "speed_km_per_s": 4.0, "lifetime_ps": 210, "percent_of_heat": 5.7}, {"branch": 3, "at": "q = (1/5, 1/5, 0)", "equivalent_wavevectors": 4, "frequency_cm-1": 86, "speed_km_per_s": 7.3, "lifetime_ps": 28, "percent_of_heat": 4.2}, {"branch": 3, "at": "q = (1/5, 1/5, 1/5)", "equivalent_wavevectors": 8, "frequency_cm-1": 100, "speed_km_per_s": 6.9, "lifetime_ps": 17, "percent_of_heat": 3.9}, {"branch": 3, "at": "q = (0, 1/5, 0)", "equivalent_wavevectors": 2, "frequency_cm-1": 73, "speed_km_per_s": 9.1, "lifetime_ps": 24, "percent_of_heat": 3.2}, {"branch": 3, "at": "q = (0, 1/5, 1/5)", "equivalent_wavevectors": 4, "frequency_cm-1": 88, "speed_km_per_s": 7.9, "lifetime_ps": 19, "percent_of_heat": 3.2}, {"branch": 1, "at": "q = (1/5, 0, 1/5)", "equivalent_wavevectors": 4, "frequency_cm-1": 48, "speed_km_per_s": 4.5, "lifetime_ps": 57, "percent_of_heat": 3.2}, {"branch": 1, "at": "q = (0, 0, 1/5)", "equivalent_wavevectors": 2, "frequency_cm-1": 33, "speed_km_per_s": 4.8, "lifetime_ps": 93, "percent_of_heat": 3.0}], "heat_capacity_weighted_anharmonic_linewidth_percent_of_frequency": 0.45, "cubic_forces_at_classical_thermal_displacements_percent_of_harmonic": 15, "four_phonon_percent_of_heat_carrying_phonons_scattering": 5, "tunnelling_percent_of_conductivity": 4}, "structure": {"cell": {"a": 8.28, "b": 8.553, "c": 9.618}, "sites": [["Ti", "4a", 0.2494, 0, 0.25], ["Ti", "4b", 0.25, 0.5006, 0], ["Ti", "4c", 0, 0.25, 0.3747], ["Ti", "4c", 0, 0.25, 0.8766], ["Ge", "4a", 0.5862, 0, 0.25], ["Si", "4a", 0.9164, 0, 0.25], ["Si", "8d", 0.0894, 0.0015, 0.0031], ["Si", "8d", 0.1624, 0.2509, 0.1257], ["Si", "8d", 0.1633, 0.2461, 0.6218]], "relaxed_in": "r²SCAN", "starting_structure": "an ordered model of a disordered alloy, made by putting other elements into a structure from the Materials Project or the Crystallography Open Database and relaxing it with the learned potential PET-OMat"}, "ground_state": {"method": "r²SCAN", "program": "dft", "energy_above_hull_meV_per_atom": 45, "magnetic_order": "none"}, "notes_on_the_results": {"notes": ["Its phonons live so long that scattering by electrons, which is left out, may well dominate. So the conductivity may be several times too high, and fall too fast with temperature.", "The conductivity would be 6% higher without four-phonon scattering, and unchanged in the relaxation-time approximation.", "Our own correction for the longest sound waves, which phono3py's mesh samples poorly, gives 20% of the conductivity.", "A separate calculation of its harmonic spectrum, by frozen waves, found no imaginary mode at its own wavevectors."]}, "run_times": {"this_property": ["Drawing of randomly displaced supercells: 2 s on 4 vCPUs (AMD EPYC).", "r²SCAN single point, 74 runs: from 23 s (96 atoms, 2×2×2 k-mesh) to 2.4 min (120 atoms, 36 k-points) on 16 vCPUs (AMD EPYC), summing to 64 min.", "phono3py and FourPhonon, phonon Boltzmann transport with three-phonon scattering and randomly sampled four-phonon processes, after a fit of force constants to given forces (24 atoms, 250 three-phonon q-points): 4.7 min on 16 vCPUs (Intel Xeon).", "Together these used 18 vCPU-hours."]}}